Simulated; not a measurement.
{"series": "A molecule breaks one of a surface atom's bonds (the etchant: HX; the proton's relay: none; the surface: Si(100)-(2×1), with one X on each dimer atom; the site: 1; the bond: to *SiX (a dimer bond); the atom's end groups: X; the atom's bonds to the solid: 3; the dopant: As)", "what_changes": "the halogen X", "about": "These values are gathered from the members' own records, and the series may have further members that aren't given here. A pair of members is compared in the methods that have both. The methods disagree on it if two put it in opposite orders, each by more than any stated margin, and it's otherwise too close to tell if one is within that margin. Signs are counted likewise. A percentage is null where the mean size is within the margin. Agreement between methods doesn't show that they're right.", "quantities": [{"quantity": "the barrier from the lowest earlier minimum on the surface to the saddle, in eV", "methods_and_checks": ["Plane-wave PAW DFT on slabs in VASP 6.6.1, with no zero-point terms. A learned potential proposed the structures, r²SCAN+rVV10 converged them, and any other method is a single point on those. Where 17 saddles from the same search were set against experiments, mostly for small molecules on silicon and metals, r²SCAN+rVV10's energy from the gas was off by 0.38 eV on average (70% of their mean size), and too low in 16. Against seven measured activation energies of eliminations from silanes, halodisilanes and germanes in the gas, r²SCAN+rVV10 with zero-point terms was off by 0.18 eV on average (8%), and missed our mark on the changes between like reactions (0.28 eV off, or about 100% of their mean size). On those molecules ωB97M-V (7%) and CCSD(T) (5%) met our marks. The highest step of one atom's removal didn't predict the measured activation energies of eight whole etches of Si and SiO₂, and missed our mark. Three of those, all by halogens or their atoms, had a stage for which no path to a stable product was found, and the other five were off by 0.8 eV on average (about 80%). These checks, and any counts of repeated searches, are from calculations in our DFT code, another code. The quickest 26 of 28 steps that were searched afresh in both codes had the same sort of outcome, though in one a search found only a part of the path. Their r²SCAN+rVV10 barriers and other energies differed by a mean 0.018 eV (under 2%), and by at most 0.05 eV but for two reaction energies (0.13 and 0.28 eV), whose searches probably found different products. The other 2 weren't compared. RPBE has no dispersion term, so can put a state that dispersion binds, as it does a large adsorbed molecule, far too high. The methods' agreement is therefore also counted without it."], "members": [{"member": "F", "note": "Its own record lists a doubt.", "r²SCAN+rVV10": 1.58, "HSE06-D3(BJ)": 1.64, "rev-vdW-DF2": 1.49, "RPBE": 1.54}, {"member": "Cl", "note": "Its own record lists a doubt.", "r²SCAN+rVV10": 1.71, "HSE06-D3(BJ)": 1.94, "rev-vdW-DF2": 1.56, "RPBE": 2.27}], "agreement": {"margin": 0.03, "all methods but RPBE": {"on_each_member's_sign": {"agree": 2, "disagree": 0}, "on_each_pair's_order": {"agree": 1, "disagree": 0}}, "all methods": {"on_each_member's_sign": {"agree": 2, "disagree": 0}, "on_each_pair's_order": {"agree": 1, "disagree": 0}}, "HSE06-D3(BJ) against r²SCAN+rVV10": {"on_each_member's_sign": {"agree": 2, "disagree": 0}, "on_each_pair's_order": {"agree": 1, "disagree": 0}, "mean_difference": 0.145, "mean_absolute_difference_as_percent_of_the_mean_size": 8.8, "mean_absolute_difference_in_changes_between_members_as_percent_of_their_mean_size": 130.8}, "rev-vdW-DF2 against r²SCAN+rVV10": {"on_each_member's_sign": {"agree": 2, "disagree": 0}, "on_each_pair's_order": {"agree": 1, "disagree": 0}, "mean_difference": -0.12, "mean_absolute_difference_as_percent_of_the_mean_size": 7.3, "mean_absolute_difference_in_changes_between_members_as_percent_of_their_mean_size": 46.2}, "RPBE against r²SCAN+rVV10": {"on_each_member's_sign": {"agree": 2, "disagree": 0}, "on_each_pair's_order": {"agree": 1, "disagree": 0}, "mean_difference": 0.26, "mean_absolute_difference_as_percent_of_the_mean_size": 18.2, "mean_absolute_difference_in_changes_between_members_as_percent_of_their_mean_size": 461.5}}}, {"quantity": "the largest rise on the whole way from the reactants to the products, any desorption included, in eV", "methods_and_checks": ["Plane-wave PAW DFT on slabs in VASP 6.6.1, with no zero-point terms. A learned potential proposed the structures, r²SCAN+rVV10 converged them, and any other method is a single point on those. Where 17 saddles from the same search were set against experiments, mostly for small molecules on silicon and metals, r²SCAN+rVV10's energy from the gas was off by 0.38 eV on average (70% of their mean size), and too low in 16. Against seven measured activation energies of eliminations from silanes, halodisilanes and germanes in the gas, r²SCAN+rVV10 with zero-point terms was off by 0.18 eV on average (8%), and missed our mark on the changes between like reactions (0.28 eV off, or about 100% of their mean size). On those molecules ωB97M-V (7%) and CCSD(T) (5%) met our marks. The highest step of one atom's removal didn't predict the measured activation energies of eight whole etches of Si and SiO₂, and missed our mark. Three of those, all by halogens or their atoms, had a stage for which no path to a stable product was found, and the other five were off by 0.8 eV on average (about 80%). These checks, and any counts of repeated searches, are from calculations in our DFT code, another code. The quickest 26 of 28 steps that were searched afresh in both codes had the same sort of outcome, though in one a search found only a part of the path. Their r²SCAN+rVV10 barriers and other energies differed by a mean 0.018 eV (under 2%), and by at most 0.05 eV but for two reaction energies (0.13 and 0.28 eV), whose searches probably found different products. The other 2 weren't compared. RPBE has no dispersion term, so can put a state that dispersion binds, as it does a large adsorbed molecule, far too high. The methods' agreement is therefore also counted without it."], "members": [{"member": "F", "note": "Its own record lists a doubt.", "r²SCAN+rVV10": 1.58, "HSE06-D3(BJ)": 1.64, "rev-vdW-DF2": 1.49, "RPBE": 1.54}, {"member": "Cl", "note": "Its own record lists a doubt.", "r²SCAN+rVV10": 1.71, "HSE06-D3(BJ)": 1.94, "rev-vdW-DF2": 1.56, "RPBE": 2.32}], "agreement": {"margin": 0.03, "all methods but RPBE": {"on_each_member's_sign": {"agree": 2, "disagree": 0}, "on_each_pair's_order": {"agree": 1, "disagree": 0}}, "all methods": {"on_each_member's_sign": {"agree": 2, "disagree": 0}, "on_each_pair's_order": {"agree": 1, "disagree": 0}}, "HSE06-D3(BJ) against r²SCAN+rVV10": {"on_each_member's_sign": {"agree": 2, "disagree": 0}, "on_each_pair's_order": {"agree": 1, "disagree": 0}, "mean_difference": 0.145, "mean_absolute_difference_as_percent_of_the_mean_size": 8.8, "mean_absolute_difference_in_changes_between_members_as_percent_of_their_mean_size": 130.8}, "rev-vdW-DF2 against r²SCAN+rVV10": {"on_each_member's_sign": {"agree": 2, "disagree": 0}, "on_each_pair's_order": {"agree": 1, "disagree": 0}, "mean_difference": -0.12, "mean_absolute_difference_as_percent_of_the_mean_size": 7.3, "mean_absolute_difference_in_changes_between_members_as_percent_of_their_mean_size": 46.2}, "RPBE against r²SCAN+rVV10": {"on_each_member's_sign": {"agree": 2, "disagree": 0}, "on_each_pair's_order": {"agree": 1, "disagree": 0}, "mean_difference": 0.285, "mean_absolute_difference_as_percent_of_the_mean_size": 19.8, "mean_absolute_difference_in_changes_between_members_as_percent_of_their_mean_size": 500.0}}}, {"quantity": "the saddle's energy from the gas, in eV", "methods_and_checks": ["Plane-wave PAW DFT on slabs in VASP 6.6.1, with no zero-point terms. A learned potential proposed the structures, r²SCAN+rVV10 converged them, and any other method is a single point on those. Where 17 saddles from the same search were set against experiments, mostly for small molecules on silicon and metals, r²SCAN+rVV10's energy from the gas was off by 0.38 eV on average (70% of their mean size), and too low in 16. Against seven measured activation energies of eliminations from silanes, halodisilanes and germanes in the gas, r²SCAN+rVV10 with zero-point terms was off by 0.18 eV on average (8%), and missed our mark on the changes between like reactions (0.28 eV off, or about 100% of their mean size). On those molecules ωB97M-V (7%) and CCSD(T) (5%) met our marks. The highest step of one atom's removal didn't predict the measured activation energies of eight whole etches of Si and SiO₂, and missed our mark. Three of those, all by halogens or their atoms, had a stage for which no path to a stable product was found, and the other five were off by 0.8 eV on average (about 80%). These checks, and any counts of repeated searches, are from calculations in our DFT code, another code. The quickest 26 of 28 steps that were searched afresh in both codes had the same sort of outcome, though in one a search found only a part of the path. Their r²SCAN+rVV10 barriers and other energies differed by a mean 0.018 eV (under 2%), and by at most 0.05 eV but for two reaction energies (0.13 and 0.28 eV), whose searches probably found different products. The other 2 weren't compared. RPBE has no dispersion term, so can put a state that dispersion binds, as it does a large adsorbed molecule, far too high. The methods' agreement is therefore also counted without it."], "members": [{"member": "F", "note": "Its own record lists a doubt.", "r²SCAN+rVV10": 1.15, "HSE06-D3(BJ)": 1.32, "rev-vdW-DF2": 1.13, "RPBE": 1.54}, {"member": "Cl", "note": "Its own record lists a doubt.", "r²SCAN+rVV10": 1.55, "HSE06-D3(BJ)": 1.77, "rev-vdW-DF2": 1.41, "RPBE": 2.32}], "agreement": {"margin": 0.03, "all methods but RPBE": {"on_each_member's_sign": {"agree": 2, "disagree": 0}, "on_each_pair's_order": {"agree": 1, "disagree": 0}}, "all methods": {"on_each_member's_sign": {"agree": 2, "disagree": 0}, "on_each_pair's_order": {"agree": 1, "disagree": 0}}, "HSE06-D3(BJ) against r²SCAN+rVV10": {"on_each_member's_sign": {"agree": 2, "disagree": 0}, "on_each_pair's_order": {"agree": 1, "disagree": 0}, "mean_difference": 0.195, "mean_absolute_difference_as_percent_of_the_mean_size": 14.4, "mean_absolute_difference_in_changes_between_members_as_percent_of_their_mean_size": 12.5}, "rev-vdW-DF2 against r²SCAN+rVV10": {"on_each_member's_sign": {"agree": 2, "disagree": 0}, "on_each_pair's_order": {"agree": 1, "disagree": 0}, "mean_difference": -0.08, "mean_absolute_difference_as_percent_of_the_mean_size": 5.9, "mean_absolute_difference_in_changes_between_members_as_percent_of_their_mean_size": 30.0}, "RPBE against r²SCAN+rVV10": {"on_each_member's_sign": {"agree": 2, "disagree": 0}, "on_each_pair's_order": {"agree": 1, "disagree": 0}, "mean_difference": 0.58, "mean_absolute_difference_as_percent_of_the_mean_size": 43.0, "mean_absolute_difference_in_changes_between_members_as_percent_of_their_mean_size": 95.0}}}, {"quantity": "the adsorption energy, in eV", "methods_and_checks": ["Plane-wave PAW DFT on slabs in VASP 6.6.1, with no zero-point terms. A learned potential proposed the structures, r²SCAN+rVV10 converged them, and any other method is a single point on those. Where 17 saddles from the same search were set against experiments, mostly for small molecules on silicon and metals, r²SCAN+rVV10's energy from the gas was off by 0.38 eV on average (70% of their mean size), and too low in 16. Against seven measured activation energies of eliminations from silanes, halodisilanes and germanes in the gas, r²SCAN+rVV10 with zero-point terms was off by 0.18 eV on average (8%), and missed our mark on the changes between like reactions (0.28 eV off, or about 100% of their mean size). On those molecules ωB97M-V (7%) and CCSD(T) (5%) met our marks. The highest step of one atom's removal didn't predict the measured activation energies of eight whole etches of Si and SiO₂, and missed our mark. Three of those, all by halogens or their atoms, had a stage for which no path to a stable product was found, and the other five were off by 0.8 eV on average (about 80%). These checks, and any counts of repeated searches, are from calculations in our DFT code, another code. The quickest 26 of 28 steps that were searched afresh in both codes had the same sort of outcome, though in one a search found only a part of the path. Their r²SCAN+rVV10 barriers and other energies differed by a mean 0.018 eV (under 2%), and by at most 0.05 eV but for two reaction energies (0.13 and 0.28 eV), whose searches probably found different products. The other 2 weren't compared. RPBE has no dispersion term, so can put a state that dispersion binds, as it does a large adsorbed molecule, far too high. The methods' agreement is therefore also counted without it."], "members": [{"member": "F", "note": "Its own record lists a doubt.", "r²SCAN+rVV10": -0.43, "HSE06-D3(BJ)": -0.32, "rev-vdW-DF2": -0.36, "RPBE": -0.01}, {"member": "Cl", "note": "Its own record lists a doubt.", "r²SCAN+rVV10": -0.16, "HSE06-D3(BJ)": -0.17, "rev-vdW-DF2": -0.15, "RPBE": 0.05}], "agreement": {"margin": 0.03, "all methods but RPBE": {"on_each_member's_sign": {"agree": 2, "disagree": 0}, "on_each_pair's_order": {"agree": 1, "disagree": 0}}, "all methods": {"on_each_member's_sign": {"agree": 0, "disagree": 1, "too_close_to_tell": 1}, "on_each_pair's_order": {"agree": 1, "disagree": 0}}, "HSE06-D3(BJ) against r²SCAN+rVV10": {"on_each_member's_sign": {"agree": 2, "disagree": 0}, "on_each_pair's_order": {"agree": 1, "disagree": 0}, "mean_difference": 0.05, "mean_absolute_difference_as_percent_of_the_mean_size": 20.3, "mean_absolute_difference_in_changes_between_members_as_percent_of_their_mean_size": 44.4}, "rev-vdW-DF2 against r²SCAN+rVV10": {"on_each_member's_sign": {"agree": 2, "disagree": 0}, "on_each_pair's_order": {"agree": 1, "disagree": 0}, "mean_difference": 0.04, "mean_absolute_difference_as_percent_of_the_mean_size": 13.6, "mean_absolute_difference_in_changes_between_members_as_percent_of_their_mean_size": 22.2}, "RPBE against r²SCAN+rVV10": {"on_each_member's_sign": {"agree": 0, "disagree": 1, "too_close_to_tell": 1}, "on_each_pair's_order": {"agree": 1, "disagree": 0}, "mean_difference": 0.315, "mean_absolute_difference_as_percent_of_the_mean_size": 106.8, "mean_absolute_difference_in_changes_between_members_as_percent_of_their_mean_size": 77.8}}}, {"quantity": "the reaction energy, in eV", "methods_and_checks": ["Plane-wave PAW DFT on slabs in VASP 6.6.1, with no zero-point terms. A learned potential proposed the structures, r²SCAN+rVV10 converged them, and any other method is a single point on those. Where 17 saddles from the same search were set against experiments, mostly for small molecules on silicon and metals, r²SCAN+rVV10's energy from the gas was off by 0.38 eV on average (70% of their mean size), and too low in 16. Against seven measured activation energies of eliminations from silanes, halodisilanes and germanes in the gas, r²SCAN+rVV10 with zero-point terms was off by 0.18 eV on average (8%), and missed our mark on the changes between like reactions (0.28 eV off, or about 100% of their mean size). On those molecules ωB97M-V (7%) and CCSD(T) (5%) met our marks. The highest step of one atom's removal didn't predict the measured activation energies of eight whole etches of Si and SiO₂, and missed our mark. Three of those, all by halogens or their atoms, had a stage for which no path to a stable product was found, and the other five were off by 0.8 eV on average (about 80%). These checks, and any counts of repeated searches, are from calculations in our DFT code, another code. The quickest 26 of 28 steps that were searched afresh in both codes had the same sort of outcome, though in one a search found only a part of the path. Their r²SCAN+rVV10 barriers and other energies differed by a mean 0.018 eV (under 2%), and by at most 0.05 eV but for two reaction energies (0.13 and 0.28 eV), whose searches probably found different products. The other 2 weren't compared. RPBE has no dispersion term, so can put a state that dispersion binds, as it does a large adsorbed molecule, far too high. The methods' agreement is therefore also counted without it."], "members": [{"member": "F", "note": "Its own record lists a doubt.", "r²SCAN+rVV10": -1.57, "HSE06-D3(BJ)": -1.28, "rev-vdW-DF2": -1.34, "RPBE": -0.81}, {"member": "Cl", "note": "Its own record lists a doubt. It's to the lowest product found. The path's own is -0.05 eV in r²SCAN+rVV10. ", "r²SCAN+rVV10": -0.28, "HSE06-D3(BJ)": -0.25, "rev-vdW-DF2": -0.22, "RPBE": 0.75}], "agreement": {"margin": 0.03, "all methods but RPBE": {"on_each_member's_sign": {"agree": 2, "disagree": 0}, "on_each_pair's_order": {"agree": 1, "disagree": 0}}, "all methods": {"on_each_member's_sign": {"agree": 1, "disagree": 1}, "on_each_pair's_order": {"agree": 1, "disagree": 0}}, "HSE06-D3(BJ) against r²SCAN+rVV10": {"on_each_member's_sign": {"agree": 2, "disagree": 0}, "on_each_pair's_order": {"agree": 1, "disagree": 0}, "mean_difference": 0.16, "mean_absolute_difference_as_percent_of_the_mean_size": 17.3, "mean_absolute_difference_in_changes_between_members_as_percent_of_their_mean_size": 20.2}, "rev-vdW-DF2 against r²SCAN+rVV10": {"on_each_member's_sign": {"agree": 2, "disagree": 0}, "on_each_pair's_order": {"agree": 1, "disagree": 0}, "mean_difference": 0.145, "mean_absolute_difference_as_percent_of_the_mean_size": 15.7, "mean_absolute_difference_in_changes_between_members_as_percent_of_their_mean_size": 13.2}, "RPBE against r²SCAN+rVV10": {"on_each_member's_sign": {"agree": 1, "disagree": 1}, "on_each_pair's_order": {"agree": 1, "disagree": 0}, "mean_difference": 0.895, "mean_absolute_difference_as_percent_of_the_mean_size": 96.8, "mean_absolute_difference_in_changes_between_members_as_percent_of_their_mean_size": 20.9}}}]}